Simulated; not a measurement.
{"formula": "Au2GeBi", "space_group": "R3m", "property": "Mössbauer parameters", "of": {"nucleus": "197Au"}, "method": {"name": "r²SCAN", "program": "dft", "known_error": "Those of linear gold(I) were 11 to 38% too small, and those of square-planar gold(III) up to 1.9 mm/s off, most of all where the measured one is near zero."}, "notes": ["Spin–orbit coupling is left out, which can move the gradients at and beside Au and Bi. In our tests it moved some heavy elements' by next to nothing, and Bi's in Bi₂Se₃ by over half.", "The line was fitted to shifts from −1.47 to +2.45 mm/s, so one outside that range may be further off."], "structure": {"cell": {"a": 4.078, "c": 18.869}, "sites": [["Au", "3a", 0, 0, 0], ["Au", "3a", 0, 0, 0.1989], ["Ge", "3a", 0, 0, 0.5982], ["Bi", "3a", 0, 0, 0.7679]], "relaxed_in": "r²SCAN", "starting_structure": "a calculated one from the Alexandria database"}, "values": {"sites": {"Au1": {"isomer_shift_mm_per_s": null, "quadrupole_splitting_mm_per_s": 0.57, "Vzz_1e21_V_per_m2": 5.35, "asymmetry": 0, "Vzz_axis": "along c"}, "Au2": {"isomer_shift_mm_per_s": null, "quadrupole_splitting_mm_per_s": 0.32, "Vzz_1e21_V_per_m2": 3.03, "asymmetry": 0, "Vzz_axis": "along c"}}}, "ground_state": {"method": "r²SCAN", "program": "dft", "energy_above_hull_meV_per_atom": 140, "magnetic_order": "none"}, "notes_on_the_results": {"notes": ["The parameters are for atoms at rest. Velocities are for the γ ray of 77.3 keV. The splitting has the sign of eQVzz, for the ground level's tabulated quadrupole moment Q of +547 mb (Stone, IAEA, INDC(NDS)-0833, 2021). A site's number counts its element's sites in the structure's order.", "At Au1 the isomer shift comes out as +3.66 mm/s.", "At Au2 the isomer shift comes out as +3.82 mm/s.", "By Löwdin's projections in the DFT code, Au1's d orbitals hold 9.64 electrons, and dxy + dx²−y² − (dxz + dyz)/2 − dz² is +0.01, with z along the axis of Vzz; Au2's d orbitals hold 9.61 electrons, and dxy + dx²−y² − (dxz + dyz)/2 − dz² is −0.02, with z along the axis of Vzz. These counts move charge from anions to cations, so they compare only between sites with like neighbours, and to about 0.03 electron. A positive imbalance makes Vzz more positive, but uneven p orbitals, which aren't counted, often outweigh it.", "The isomer shift is against a source in Pt, from the density at the nucleus by a straight line that is fitted to the measured shifts of 12 sites. It misses those by nearly a fifth of their range, so the shift isn't given as a value."]}, "run_times": {"this_property": ["r²SCAN single point with electric field gradients (4 atoms, 12,544 k-points): 80 s on 4 vCPUs (Intel Xeon).", "r²SCAN single point with electric field gradients on a coarser k-mesh as a check (4 atoms, 5,324 k-points): 92 s on 4 vCPUs (Intel Xeon).", "r²SCAN single point (4 atoms, 2,560 k-points): 65 s on 4 vCPUs (Intel Xeon).", "Together these used 16 vCPU-minutes."]}}